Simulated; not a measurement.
{"formula": "C9H21CuIN3", "space_group": "P-1", "property": "relaxed structure and formation energy", "method": {"name": "r²SCAN+rVV10", "program": "dft", "known_error": "On molecular and organic crystals with hydrogen in our tests, none with a Hubbard U, it put 14 formation energies 0.1 eV per atom below their measured enthalpies, and made volumes 5% too small, on average. Its competing phases and elements may have used any of our builds. Put on one zero, their energies agreed within 0.13 meV per atom in nine of ten, but about one magnetic run in fifty ended in another state."}, "notes": ["The values with spin–orbit coupling rest on a further run, with no atom moved. All the others leave it out.", "The hull is built from a list of measured and predicted phases of these elements, in the same method. Most of those were relaxed by a learned potential and then loosely by DFT, which in a few left the potential's cell as it was.", "In our tests the cohesive energies of 22 transition metals missed by 0.4 eV per atom on average, and a compound carries its elements' errors in proportion.", "The formation energy leaves out zero-point energy, which matters with so much hydrogen, and in our tests those of compounds rich in N–H bonds lay 0.06 to 0.19 eV per atom below their measured enthalpies.", "The cohesive energy is relative to free atoms, and not to free molecules.", "An organic compound can lie far above the hull and still keep, since its bonds change only over high barriers.", "The groups are judged by their atoms' distances, and leave out bonds to metals.", "A label such as N1 counts that element's sites, in the structure's order.", "The formation energy is relative to N₂ molecules, H₂ molecules, fcc Cu, graphite and solid I₂.", "Our list of phases has no other structure of this formula, so none was compared.", "r²SCAN binds monovalent Cu in halides too weakly against divalent Cu and the metal, by 0.3 to 0.5 eV for each Cu atom in our tests against measurement. So it makes the real CuCl, CuBr and CuI unstable, and halides with less Cu too stable.", "r²SCAN+rVV10 puts Cu's and Ag's filled d levels too high, so such a compound's gap is typically 0.6 to 1.1 eV too narrow, and can close."], "values": {"formation_energy_eV_per_atom": -0.162, "energy_above_hull_meV_per_atom": 108, "cohesive_energy_eV_per_atom": 4.12, "band_gap_eV": 3.03, "gap_is_direct": false, "least_direct_gap_eV": 3.06, "density_g_per_cm3": 1.89, "volume_Å3_per_atom": 9.08, "magnetic_order": "none", "formation_energy_with_spin_orbit_eV_per_atom": -0.162, "band_gap_with_spin_orbit_eV": 3.01, "least_direct_gap_with_spin_orbit_eV": 3.04, "covalent_groups_of_non_metals_per_formula_unit": {"C9H21N3": 1}, "dimensions_of_bonding": 0, "is_polar": false, "nearest_neighbours_Å": {"N–H": 1.01, "H–C": 1.09, "N–C": 1.31, "N–Cu": 1.97, "Cu–I": 2.54}, "neighbours": {"N1": "2 C at 1.31 and 1.47 Å (119° apart) and 1 Cu at 1.97 Å", "N2": "1 H at 1.01 Å and 2 C at 1.37 and 1.47 Å (C–N–C 123°)", "N3": "3 C (1 at 1.38, 1 at 1.45 and 1 at 1.46 Å)", "H1, H2, H4, H5, H6, H7, H8, H9, H10, H11, H12, H13, H14, H15, H16, H17, H18, H19, H20 and H21": "1 C at 1.09 to 1.10 Å", "H3": "1 N at 1.01 Å, facing 1 I at 2.92 Å (N–H···I 154°)", "Cu": "1 N at 1.97 Å, 1 Cu at 2.41 Å and 2 I at 2.54 and 2.64 Å [CuNI₂, flat, with angles of 109, 125 and 127°]", "C1, C5, C7 and C8": "3 H at 1.09 to 1.10 Å and 1 C at 1.52 to 1.53 Å", "C2": "3 N (1 at 1.31, 1 at 1.37 and 1 at 1.38 Å)", "C3 and C4": "1 H at 1.09 to 1.10 Å, 1 N at 1.47 Å and 2 C at 1.52 to 1.53 Å", "C6 and C9": "3 H at 1.09 to 1.10 Å and 1 N at 1.45 to 1.46 Å", "I": "2 Cu at 2.54 and 2.64 Å (55° apart)"}, "shortest_distances_of_other_pairs_Å": {"Cu–C": 2.88}, "lowest_mixture_of_other_formulas": [{"formula": "CH4", "space_group": "I-43m", "share_of_atoms": 0.393, "formation_energy_eV_per_atom": -0.258, "structure_is_from": "the Materials Project"}, {"formula": "NH3", "space_group": "P2_13", "share_of_atoms": 0.229, "formation_energy_eV_per_atom": -0.365, "structure_is_from": "the Materials Project"}, {"formula": "C", "share_of_atoms": 0.179}, {"formula": "NH4I", "space_group": "P4/nmm", "share_of_atoms": 0.171, "formation_energy_eV_per_atom": -0.499, "structure_is_from": "the Materials Project"}, {"formula": "Cu", "share_of_atoms": 0.029}], "energy_above_that_mixture_meV_per_atom": 108}, "structure": {"cell": {"a": 8.033, "b": 8.789, "c": 10.485, "alpha": 105.99, "beta": 97.24, "gamma": 112.32}, "sites": [["N", "2i", 0.0259, 0.1697, 0.3045], ["N", "2i", 0.1314, 0.1407, 0.7749], ["N", "2i", 0.2897, 0.9793, 0.8139], ["H", "2i", 0.0056, 0.166, 1.0025], ["H", "2i", 0.0395, 0.6911, 0.0734], ["H", "2i", 0.0231, 0.1423, 0.7153], ["H", "2i", 0.1303, 0.3966, 0.0853], ["H", "2i", 0.1558, 0.0735, 0.5075], ["H", "2i", 0.1997, 0.0408, 0.2713], ["H", "2i", 0.1735, 0.7575, 0.8689], ["H", "2i", 0.2038, 0.4749, 0.8133], ["H", "2i", 0.2747, 0.7235, 0.7287], ["H", "2i", 0.2658, 0.3046, 0.5546], ["H", "2i", 0.327, 0.2955, 0.2006], ["H", "2i", 0.3217, 0.2662, 0.9645], ["H", "2i", 0.3634, 0.4406, 0.3675], ["H", "2i", 0.3634, 0.5711, 0.9772], ["H", "2i", 0.3944, 0.1805, 0.5133], ["H", "2i", 0.4198, 0.4628, 0.8312], ["H", "2i", 0.4203, 0.8526, 0.8968], ["H", "2i", 0.481, 0.0095, 0.6911], ["H", "2i", 0.4924, 0.3155, 0.3412], ["H", "2i", 0.4204, 0.87, 0.13], ["H", "2i", 0.4507, 0.1999, 0.768], ["Cu", "2i", 0.0162, 0.3848, 0.4165], ["C", "2i", 0.0695, 0.2903, 0.9852], ["C", "2i", 0.1235, 0.9783, 0.7588], ["C", "2i", 0.2074, 0.1657, 0.3375], ["C", "2i", 0.2163, 0.2885, 0.9062], ["C", "2i", 0.2588, 0.1813, 0.4869], ["C", "2i", 0.288, 0.8194, 0.8274], ["C", "2i", 0.3072, 0.4597, 0.8805], ["C", "2i", 0.3564, 0.3132, 0.3096], ["C", "2i", 0.4596, 0.0861, 0.7843], ["I", "2i", 0.1731, 0.6884, 0.4024]], "relaxed_in": "r²SCAN+rVV10", "before_relaxation": {"source": "a measured one from the Crystallography Open Database", "space_group": "P-1", "cell": {"a": 8.277, "b": 8.899, "c": 10.856, "alpha": 107.04, "beta": 95.26, "gamma": 112.76}, "sites": [["N", "2i", 0.0258, 0.1568, 0.3082], ["N", "2i", 0.1312, 0.1525, 0.7685], ["N", "2i", 0.2782, 0.9878, 0.8018], ["H", "2i", 0.0184, 0.1848, 0.9908], ["H", "2i", 0.0232, 0.6869, 0.0699], ["H", "2i", 0.039, 0.155, 0.718], ["H", "2i", 0.1284, 0.3917, 0.0637], ["H", "2i", 0.175, 0.099, 0.5025], ["H", "2i", 0.1885, 0.0343, 0.2799], ["H", "2i", 0.1991, 0.8034, 0.8825], ["H", "2i", 0.209, 0.4858, 0.8247], ["H", "2i", 0.2237, 0.7345, 0.735], ["H", "2i", 0.2809, 0.3032, 0.5302], ["H", "2i", 0.2912, 0.2581, 0.1926], ["H", "2i", 0.308, 0.2798, 0.9463], ["H", "2i", 0.3532, 0.4021, 0.3383], ["H", "2i", 0.36, 0.5633, 0.9586], ["H", "2i", 0.38, 0.1791, 0.4907], ["H", "2i", 0.3906, 0.4617, 0.8212], ["H", "2i", 0.3968, 0.8518, 0.856], ["H", "2i", 0.4352, 0.0556, 0.6782], ["H", "2i", 0.4522, 0.278, 0.2992], ["H", "2i", 0.4549, 0.923, 0.1837], ["H", "2i", 0.4702, 0.2161, 0.8092], ["Cu", "2i", 0.0185, 0.3762, 0.4176], ["C", "2i", 0.0714, 0.2966, 0.9775], ["C", "2i", 0.1192, 0.9888, 0.7512], ["C", "2i", 0.2026, 0.1532, 0.333], ["C", "2i", 0.2126, 0.2967, 0.8965], ["C", "2i", 0.265, 0.1865, 0.4765], ["C", "2i", 0.2741, 0.8318, 0.8203], ["C", "2i", 0.3008, 0.4669, 0.8732], ["C", "2i", 0.3366, 0.2844, 0.2867], ["C", "2i", 0.446, 0.0927, 0.7741], ["I", "2i", 0.1697, 0.6778, 0.4028]]}}, "measured": ["Measured at 173 K: a = 8.277 Å, b = 8.899 Å, c = 10.856 Å, α = 107.04°, β = 95.26° and γ = 112.76° (Oakley et al., Dalton transactions, 2004; COD 7013787). The relaxed volume is 7.3% smaller. In the measured cell, the relaxed fractional coordinates put every atom but H within 0.28 Å of its measured place, and every H within 0.69 Å. A measured place of H is often rough, above all where it was found with X-rays, which hardly see H and put it too near the atom that it is bonded to."], "notes_on_the_results": {"notes": ["DFT reaches this structure both by itself and after a learned potential has taken the relaxation's first steps. No distortion of lower symmetry was looked for, except any that an order of spins or orbitals brings, so the crystal may be unstable against one.", "Its volume ends 7% smaller than in the measured structure from which it began. The calculation leaves out thermal and zero-point expansion.", "Through its 1 N and 2 I, Cu shares an edge with 1 Cu. That count leaves out C.", "The strongest bonds, judged by their lengths, form separate Cu₂C₁₈N₆H₄₂I₂ groups, and the shortest contact between those is H–H at 2.20 Å. Between atoms other than H it is N–C at 3.37 Å.", "No moments survive from a start with parallel spins.", "The band gap is indirect, from the zone-boundary point k = (0.5, −0.5, 0) to a point near k = (0.2, −0.2, 0.13). At their nearest, the two edges' k-points lie 0.29 Å⁻¹ apart. The least direct gap lies at a point near k = (0.2, −0.2, 0.13). Here k is in the reciprocal axes of the conventional cell."]}, "run_times": {"relaxation_and_ground_state": ["The learned potential PET-MAD, first guess at the structure, which DFT may not use (70 atoms): 59 s on 4 vCPUs (AMD EPYC).", "r²SCAN+rVV10 single point, 3 runs (70 atoms): from 6 s (12 k-points) to 51 s (18 k-points, spin-polarised) on 16 vCPUs (AMD EPYC), summing to 68 s.", "r²SCAN+rVV10 relaxation, 5 runs (70 atoms): from 19 s (18 k-points, 2 steps) to 2.1 min (12 k-points, 12 steps) on 16 vCPUs (Intel Xeon), summing to 5.7 min.", "r²SCAN+rVV10 single point with band energies, 2 runs (70 atoms, 18 k-points): 24 s (bands at 98 k-points) and 24 s (bands at 52 k-points) on 16 vCPUs (AMD EPYC).", "r²SCAN+rVV10+SOC single point with band energies (70 atoms, 12 k-points, bands at 14 k-points): 47 s on 16 vCPUs (Intel Xeon).", "Together these used 2.3 vCPU-hours."]}}